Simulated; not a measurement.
{"formula": "Y4MnOSe6", "space_group": "P6_3mc", "property": "vacancy", "of": {"defect": "Mn vacancy", "charge": 0}, "method": {"name": "r²SCAN supercell, relaxed in a fixed cell", "program": "dft", "known_error": "In 25 pure metals the vacancy's energy was 0.3 eV from the measured one on average and up to 1.1 eV off, and five vacancies other than O's in compounds with a gap were 0.2 to 1.1 eV too low; no alloy or metallic compound was checked, and of magnetic compounds only two oxides, whose O vacancies were 0.3 and 0.9 eV too high."}, "notes": ["It is in an antiferromagnetic supercell of 96 atoms that repeats every 11.6 Å.", "In the compound the chemical potential of Mn is at most its element's, and wherever it is lower, the vacancy costs less by as much.", "Only the neutral defect was calculated, though in a crystal with a gap a charged one may cost less.", "The remaining notes are on the crystal's structure and ground state.", "r²SCAN can choose the wrong magnetic order, or give one to a crystal that really has none."], "caution": "The crystal's structure or ground state is in some doubt; see the notes after the results.", "structure": {"cell": {"a": 9.405, "c": 6.833}, "sites": [["Y", "2b", "1/3", "2/3", 0], ["Y", "6c", 0.2026, 0.7974, 0.4498], ["Mn", "2a", 0, 0, 0.2888], ["O", "2b", "1/3", "2/3", 0.3309], ["Se", "6c", 0.1291, 0.8709, 0.0579], ["Se", "6c", 0.4664, 0.5336, 0.7351]], "relaxed_in": "r²SCAN", "starting_structure": "a guess, made by putting other elements into another crystal's structure, and relaxing or resizing it with learned potentials"}, "values": {"formation_energy_with_its_atom_put_in_its_element_eV": 2.26, "the_same_with_no_atom_moved_eV": 2.79, "element_as": "antiferromagnetic δ-Mn (space group Im-3m, lower in r²SCAN than its usual form)", "change_of_net_moment_muB": 3.0}, "ground_state": {"method": "r²SCAN", "program": "dft", "energy_above_hull_meV_per_atom": 62, "magnetic_order": "antiferromagnetic"}, "notes_on_the_results": {"notes": ["Relaxing moves the nearest atoms: 6 Se by between 0.06 Å inwards and 0.09 Å outwards. The distances that shorten by 0.4 Å or more, to under 3.6 Å, are 4 Se–Y from 3.64 to 3.18 Å.", "The crystal's gap in r²SCAN is 1.97 eV, and the vacancy leaves 2.0 empty states about 0.2 eV above the valence band. Further empty levels lie down to about 0.2 eV under the conduction band.", "A learned potential (PET-OMat) gave DFT its first guess, and found no other low minimum by pushing the atoms around this vacancy. Eight further starting structures for DFT had a new bond between two of the vacancy's anions, or one anion moved into the empty site. One of the first kind gave the lowest form, though those anions moved apart again. Also relaxed: the same site from its first guess, 0.05 eV higher (its largest move is Y's 0.37 Å and its shortest new contact is Se–Y at 3.14 Å); the same site from a starting structure with bonded anions, 0.06 eV higher (its largest move is Se's 0.69 Å and its shortest new contact is Se–Se at 2.45 Å); the same site from a starting structure with bonded anions, 0.19 eV higher (its largest move is Se's 0.67 Å and its shortest new contact is Se–Se at 2.45 Å); the same site from a starting structure with an anion in the empty site, 1.31 eV higher. A hybrid might put the form with bonded anions lowest, since a functional without exact exchange favours holes that are spread out. HSE with 34.5% exact exchange and spin–orbit coupling puts the Te–Te pair of CdTe's Cd vacancy 0.52 eV under the tetrahedral form (Kavanagh et al., arXiv:2103.00984).", "The remaining notes are on the crystal's structure and ground state.", "Without a U, the gap in r²SCAN of a compound with moments on an open d shell can be several times too narrow."]}, "run_times": {"this_property": ["The learned potential PET-OMat, relaxations of a supercell with a vacancy (95 atoms, 1 defect position): 48 s on 16 vCPUs (AMD EPYC).", "r²SCAN relaxation in a fixed cell, 11 runs (4 k-points, spin-polarised): from 2.0 min (95 atoms, 10 steps) to 8.8 min (95 atoms, 22 steps) on 16 vCPUs (AMD EPYC), summing to 55 min.", "r²SCAN single point, 14 runs (spin-polarised): from 18 s (48 atoms, 8 k-points) to 2.7 min (95 atoms, 8 k-points) on 16 vCPUs (AMD EPYC), summing to 18 min.", "Together these used 20 vCPU-hours.", "Its runs, timed or not, include those on the perfect crystal, but not any shared ones behind its element's energy."]}}